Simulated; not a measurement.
{"formula": "BaCr(BO3)2", "space_group": "P-1", "property": "refractive index and optical absorption", "method": {"name": "r²SCAN+U by independent particles, moved to HSE06's gap, without excitons, local fields, phonons or spin–orbit coupling", "program": "dft", "known_error": "We have no test on magnets, and in our tests on 54 other crystals with direct gaps over 1.2 eV, it missed the refractive index measured below the gap by 3% on average."}, "notes": ["HSE06 can hold up moments and open a false gap in a compound that is really a metal, as many with one d electron or a mixed valence are.", "The onsets share the error of HSE06's gap. In our tests on 44 magnetic insulators of 3d metals, HSE06 missed the measured gap, mostly an edge of absorption, by 0.7 eV on average, and was usually too wide.", "Coordinates of k are in the reciprocal axes of the conventional cell.", "The remaining notes are on the crystal's structure and ground state.", "r²SCAN+U can choose the wrong magnetic order, or give one to a crystal that really has none.", "With a U, an order of the d orbitals can distort a crystal far more than it really does."], "caution": "Some of these results are doubtful; see the notes after them.", "structure": {"cell": {"a": 4.914, "b": 4.944, "c": 6.217, "alpha": 66.61, "beta": 89.29, "gamma": 60.91}, "sites": [["Ba", "1a", 0, 0, 0], ["Cr", "1f", 0.5, 0, 0.5], ["B", "2i", 0.2275, 0.5378, 0.6877], ["O", "2i", 0.0808, 0.3683, 0.2993], ["O", "2i", 0.3347, 0.7461, 0.6969], ["O", "2i", 0.4476, 0.2169, 0.7109]], "relaxed_in": "r²SCAN+U (U = 1 eV on Cr)", "starting_structure": "a calculated one from the Alexandria database"}, "values": {"refractive_index_at_long_wavelengths": 2.13, "electronic_permittivity": 4.6, "refractive_index_at_589_nm": 2.39, "refractive_index_at_589_nm_by_polarisation": {"at 38° from a": 1.97, "at 37° from c": 2.25, "at 31° from b": 2.75}, "birefringence_at_long_wavelengths": 0.633, "birefringence_at_589_nm": 0.785, "abbe_number": null, "onset_of_direct_absorption_at_1_per_μm_eV": 1.9, "onset_above_band_gap_eV": 0.13, "onset_of_direct_absorption_at_10_per_μm_eV": 1.96, "direct_absorption_at_589_nm_per_μm": 14, "efficiency_of_an_ideal_solar_cell_0.5_μm_thick_by_direct_absorption_percent": 22.9}, "ground_state": {"method": "r²SCAN+U", "program": "dft", "energy_above_hull_meV_per_atom": 86, "magnetic_order": "ferromagnetic", "kind_of_order_is_decided_in_this_method": false}, "notes_on_the_results": {"notes": ["Every transition is moved up by 1.39 eV, which makes the least direct gap 1.90 eV, as in HSE06. The band gap in HSE06 is 1.77 eV, and without phonons nothing is absorbed between the two.", "The transition across r²SCAN+U's least direct gap, at the zone-boundary point k = (0, 0, 0.5), is forbidden or nearly so: its Kane energy 2|p|²/m is under 0.01 eV. No transition at that point up to 3.0 eV higher has a mean Kane energy of 1 eV. But absorption is strong just above that gap, so the transition across the least direct gap doesn't describe the edge.", "Some polarisation reaches 1 per μm at 1.90 eV, and at 2.00 eV all of them do, a spread of 0.10 eV. The first polarisation lies at 21° from a and the last at 40° from c, 86° apart.", "Up to 9 eV, the mean ε₂, smoothed by 0.1 eV, has peaks of 4.0 at 2.1 eV, 1.4 at 4.9 eV, 3.0 at 6.5 eV and 3.2 at 7.0 eV.", "Light of 589 nm lies above the direct gap, so the index there is the real part of a complex one, which we haven't tested and which can change fast with the wavelength. The mean index doesn't rise from 656 nm to 486, where it is 2.86 and 2.03, so it has no Abbe number.", "The mean indices, the absorption, its onsets and the efficiency are from n and k averaged over the three principal polarisations, whose permittivities are the eigenvalues of the complex tensor. The electronic permittivity is the mean of those eigenvalues in the static limit, and so needn't be the mean index squared. At 589 nm the three polarisations have indices of 2.00, 2.37 and 2.80, and coefficients 4πk/λ of 2.2, 3.2 and 36 per μm. The principal polarisations aren't all linear here, so their indices differ from those of linear ones, which give the birefringence. The onsets that are given for single polarisations are for linear ones, which needn't be these. Where the polarisations differ much, a real film or powder can be far from their mean, depending on its grains' size and orientation.", "Sunlight (AM1.5G) offers 20.3 mA/cm² above the band gap of 1.77 eV, of which a film 500 nm thick on a mirror, with no reflection at its front, absorbs 16.9 by direct transitions. With only the radiative loss of a perfect absorber with that gap, a film's efficiency would be 22.9%. That is as uncertain as the absorption near the edge.", "The shift exceeds the gap that it corrects, so the strength of the absorption near the edge is uncertain. Where that absorption is strong, the index is uncertain too, even at long wavelengths. In a magnet one shift for all transitions is crude, and those within an ion's own shell, which colour many such crystals, are missing.", "The remaining notes are on the crystal's structure and ground state.", "The crystal's relaxation began in space group R-3 with 10 atoms in the primitive cell, and didn't keep that symmetry.", "The magnetic order is undecided, since the lowest states are too close to rank with confidence.", "The gap depends on the order: in r²SCAN+U and on the same k-points, another state, with opposed spins and no net moment, has a gap that is 0.11 eV wider.", "In our tests on oxides of tetravalent or pentavalent Cr, so narrow a gap in r²SCAN with a U was typically a quarter of HSE06's. So it may be several times too narrow, though the only one that we could set against measurement was too wide."]}, "run_times": {"this_property": ["HSE06 single point with band energies (10 atoms, 80 k-points, bands at 7 k-points, spin-polarised): 32 s on 16 vCPUs (AMD EPYC).", "r²SCAN+U single point with independent-particle optics (10 atoms, 384 k-points, 72 bands, k·p interpolation between the k-points, spin-polarised): 39 s on 16 vCPUs (AMD EPYC).", "r²SCAN+U single point with independent-particle optics (10 atoms, 384 k-points, 1 k-point for the optics, 24 empty bands, spin-polarised): 59 s on 16 vCPUs (Intel Xeon).", "Together these used 35 vCPU-minutes."]}}